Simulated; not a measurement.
{"formula": "Au3InGe", "space_group": "P2_1/m", "property": "Bader charges", "method": {"name": "r²SCAN, with Bader's analysis of the density", "program": "our DFT code", "known_error": "In our tests on over 100 crystals, our DFT code's and VASP's mean charges of an element differed by 0.01 e in the median, and by about 0.3 e at most, in perchlorates, where our DFT code's match a calculation with all the electrons."}, "notes": ["Sites are numbered by element in the order of the structure's list, and are given only where an element's atoms differ by 0.05 e or more.", "A Bader charge is not an oxidation state: in a salt it's usually smaller, and in an alloy it also counts how the atoms share the space.", "Our own script averages the atoms' charges, and gives any maximum of the density on a bond between two like atoms of a non-metal or metalloid to those atoms.", "Electrons between the atoms, as in an electride, count as an atom's unless the density has a maximum there.", "The values leave out spin–orbit coupling."], "values": {"mean_charges_e": {"Au": -0.42, "In": 0.78, "Ge": 0.5}, "charges_of_unlike_sites_e": {"Au1": -0.38, "Au2": -0.44}, "mean_basin_volumes_Å3": {"Au": 21.8, "In": 19.4, "Ge": 16.9}}, "structure": {"cell": {"a": 5.047, "b": 7.094, "c": 5.742, "beta": 98.36}, "sites": [["Au", "2e", 0.0275, 0.25, 0.0488], ["Au", "4f", 0.3403, 0.551, 0.2906], ["In", "2e", 0.1365, 0.25, 0.5701], ["Ge", "2e", 0.5464, 0.25, 0.1324]], "relaxed_in": "r²SCAN", "starting_structure": "a calculated one from the Alexandria database"}, "ground_state": {"method": "r²SCAN", "program": "our DFT code", "energy_above_hull_meV_per_atom": 97, "magnetic_order": "none"}, "run_times": {"this_property": ["Our DFT code, r²SCAN single point with Bader charges (10 atoms, 420 k-points): 19 s on 16 vCPUs (AMD EPYC)."]}}